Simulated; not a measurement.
{"formula": "ScMg2", "space_group": "P6/mmm", "property": "relaxed structure and formation energy", "method": {"name": "r²SCAN", "program": "dft", "known_error": "On alloys and other crystals with few anions or none in our tests, it missed measured formation enthalpies by 0.05 eV per atom and volumes by 1.5% on average. Its competing phases and elements may have used any of our builds. Put on one zero, their energies agreed within 0.13 meV per atom in nine of ten, but about one magnetic run in fifty ended in another state."}, "notes": ["A learned potential took the relaxation's first steps, and DFT finished it. No distortion of lower symmetry was looked for, except any that an order of spins or orbitals brings, so the crystal may be unstable against one.", "The hull is built from a list of measured and predicted phases of these elements, in the same method. Most of those were relaxed by a learned potential and then loosely by DFT, which in a few left the potential's cell as it was.", "In our tests the cohesive energies of 22 transition metals missed by 0.4 eV per atom on average, and a compound carries its elements' errors in proportion.", "The states at the Fermi level are averaged over about 0.1 eV.", "The formation energy is relative to hcp Sc (ferromagnetic in r²SCAN, unlike the real metal; the moments lower that metal by about 40 meV per Sc atom) and hcp Mg."], "caution": "Some of these results are doubtful; see the notes after them.", "values": {"formation_energy_eV_per_atom": -0.009, "energy_above_hull_meV_per_atom": 26, "cohesive_energy_eV_per_atom": 2.49, "band_gap_eV": 0.0, "states_at_fermi_level_per_eV_per_atom": 0.86, "unenhanced_sommerfeld_coefficient_mJ_per_K2_per_mol_of_atoms": 2.02, "density_g_per_cm3": 2.21, "volume_Å3_per_atom": 23.4, "magnetic_order": "ferromagnetic", "kind_of_order_is_decided_in_this_method": false, "net_moment_μB_per_formula_unit": 0.57, "dimensions_of_bonding": 3, "is_polar": false, "nearest_neighbours_Å": {"Mg–Mg": 2.92, "Sc–Sc": 3.18}, "neighbours": {"Sc": "2 Sc at 3.18 Å and 12 Mg at 3.32 Å", "Mg": "5 Mg (3 at 2.92 and 2 at 3.18 Å) and 6 Sc at 3.32 Å"}, "lowest_mixture_of_other_formulas": [{"formula": "ScMg3", "space_group": "P6_3/mmc", "share_of_atoms": 0.667, "formation_energy_eV_per_atom": -0.033, "structure_is_from": "the Materials Project"}, {"formula": "ScMg", "space_group": "Pm-3m", "share_of_atoms": 0.333, "formation_energy_eV_per_atom": -0.039, "structure_is_from": "the Materials Project"}], "energy_above_that_mixture_meV_per_atom": 26}, "structure": {"cell": {"a": 5.051, "c": 3.177}, "sites": [["Sc", "1a", 0, 0, 0], ["Mg", "2d", "1/3", "2/3", 0.5]], "relaxed_in": "r²SCAN", "before_relaxation": {"source": "a calculated one from the Alexandria database", "space_group": "P6/mmm", "cell": {"a": 5.063, "c": 3.154}, "sites": [["Sc", "1a", 0, 0, 0], ["Mg", "2d", "1/3", "2/3", 0.5]]}}, "notes_on_the_results": {"notes": ["Another structure of this formula, one built by analogy in space group I4/mmm, lies 19 meV per atom below the crystal. That structure has a formation energy of −0.029 eV per atom and 23.0 Å³ per atom, and is listed with 3 atoms in its primitive cell. On its own mesh of k-points, that structure's gap is zero in r²SCAN.", "The magnetic order is undecided, since the lowest states are too close to rank with confidence. DFT often gives a metal weak moments that the real one lacks, so this one's may not be real."]}, "run_times": {"relaxation_and_ground_state": ["The learned potential PET-MAD, first guess at the structure, which DFT may not use (3 atoms): 17 s on 4 vCPUs (AMD EPYC).", "r²SCAN single point, 17 runs: from 4 s (3 atoms, 588 k-points, light settings) to 14 s (3 atoms, 576 k-points, spin-polarised, light settings) on 4 vCPUs (Intel Xeon), summing to 2.6 min.", "r²SCAN relaxation, 3 runs (3 atoms, 768 k-points, 4 steps): from 9 s to 19 s (spin-polarised) on 4 vCPUs (Intel Xeon), summing to 37 s.", "r²SCAN relaxation, 4 runs (3 atoms, 3,549 k-points): from 8 s (5 steps) to 14 s (spin-polarised, 2 steps) on 16 vCPUs, summing to 47 s.", "r²SCAN single point with band energies (3 atoms, 3,549 k-points, bands at 255 k-points, spin-polarised): 40 s on 4 vCPUs (Intel Xeon).", "Together these used 29 vCPU-minutes."]}}